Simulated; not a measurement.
{"formula": "Rb2PuCl5", "space_group": "Pnma", "property": "relaxed structure and formation energy", "method": {"name": "r²SCAN+U (U = 1 eV on Pu)", "program": "dft", "known_error": "On 18 oxides and halides of Np and Pu in our tests, each left out of the fit of its elements' energies, it missed measured formation enthalpies by 0.04 eV per atom on average, but, partly against estimated enthalpies, it put some halides 0.05 to 0.27 too low."}, "notes": ["A learned potential took the relaxation's first steps, and DFT finished it. No distortion of lower symmetry was looked for, except any that an order of spins or orbitals brings, so the crystal may be unstable against one.", "The values with spin–orbit coupling rest on a further run, with no atom moved and the spins started along c. All the others leave it out.", "The hull is built from a list of measured and predicted phases of these elements, in the same method. Most of those were relaxed by a learned potential and then loosely by DFT, which in a few left the potential's cell as it was.", "The energies of the metals with a U, and of O₂, F₂ and Cl₂, each have a shift that is fitted to measured formation enthalpies.", "The density takes Pu's mass number as 244.", "A label such as Cl1 counts that element's sites, in the structure's order.", "The formation energy is relative to bcc Rb, Pu's fitted energy and Cl₂'s fitted energy.", "Our list of phases has no other structure of this formula, so none was compared.", "The moments on plutonium are the spins alone, without the orbital moment, which opposes the spin and is usually as large or larger. The real moments on plutonium, and their order, may be quite different, or they may vanish. With five 5f electrons plutonium's real moment is about 1 μB at most, and with six it is zero, so a larger spin here doesn't mean a larger real moment.", "Plutonium has no stable isotope, so this crystal is radioactive.", "The formation energy isn't corrected for spin–orbit coupling.", "In our tests on NpO₂ and PuO₂, the gap in r²SCAN+U was 0.9 to 1.4 eV too narrow (against the measured gaps in McCleskey et al., J. Appl. Phys. 113, 013515, 2013).", "With spin–orbit coupling a gap in r²SCAN+U is usually too narrow, so it needn't be nearer the real one than the gap without.", "r²SCAN+U can choose the wrong magnetic order, or give one to a crystal that really has none."], "caution": "Some of these results are doubtful; see the notes after them.", "structure": {"cell": {"a": 13.127, "b": 8.994, "c": 8.182}, "sites": [["Rb", "8d", 0.1693, 0.0066, 0.0603], ["Pu", "4c", 0.0029, 0.25, 0.5653], ["Cl", "4c", 0.0102, 0.25, 0.908], ["Cl", "4c", 0.1795, 0.25, 0.3854], ["Cl", "4c", 0.3008, 0.25, 0.8473], ["Cl", "8d", 0.0714, 0.5403, 0.665]], "relaxed_in": "r²SCAN+U (U = 1 eV on Pu)", "before_relaxation": {"source": "a calculated one from the Materials Project", "space_group": "Pnma", "cell": {"a": 13.159, "b": 8.975, "c": 8.166}, "sites": [["Rb", "8d", 0.1694, 0.0059, 0.0588], ["Pu", "4c", 0.0024, 0.25, 0.5647], ["Cl", "4c", 0.01, 0.25, 0.9074], ["Cl", "4c", 0.1781, 0.25, 0.3846], ["Cl", "4c", 0.3014, 0.25, 0.8479], ["Cl", "8d", 0.0717, 0.5396, 0.6644]]}}, "values": {"formation_energy_eV_per_atom": -2.41, "energy_above_hull_meV_per_atom": 0, "band_gap_eV": 1.87, "gap_is_direct": true, "least_direct_gap_eV": 1.87, "density_g_per_cm3": 4.07, "volume_Å3_per_atom": 30.19, "magnetic_order": "ferromagnetic", "kind_of_order_is_decided_in_this_method": false, "net_moment_μB_per_formula_unit": 5.0, "band_gap_with_spin_orbit_eV": 1.7, "dimensions_of_bonding": 3, "is_polar": false, "nearest_neighbours_Å": {"Pu–Cl": 2.75, "Rb–Cl": 3.27}, "neighbours": {"Rb": "9 Cl at 3.27 to 3.89 Å", "Pu": "7 Cl at 2.75 to 2.88 Å", "Cl1": "1 Pu at 2.81 Å and 4 Rb (2 at 3.27 and 2 at 3.31 Å)", "Cl2": "1 Pu at 2.75 Å and 4 Rb (2 at 3.36 and 2 at 3.45 Å)", "Cl3": "1 Pu at 2.75 Å and 4 Rb (2 at 3.29 and 2 at 3.32 Å)", "Cl4": "2 Pu at 2.84 and 2.88 Å (108° apart) and 3 Rb (1 at 3.51, 1 at 3.52 and 1 at 3.89 Å)"}, "lowest_mixture_of_other_formulas": [{"formula": "PuCl3", "space_group": "P6_3/m", "share_of_atoms": 0.5, "formation_energy_eV_per_atom": -2.461, "structure_is_from": "the Materials Project"}, {"formula": "RbCl", "space_group": "Fm-3m", "share_of_atoms": 0.5, "formation_energy_eV_per_atom": -2.213, "structure_is_from": "the Materials Project"}], "energy_above_that_mixture_meV_per_atom": -73}, "measured": ["Measured at an unlisted temperature: a = 13.093 Å, b = 8.909 Å and c = 8.178 Å (Morss and Fujino, Journal of Solid State Chemistry 72, 353, 1988; COD 1530439). The relaxed volume is 1.3% larger. In the measured cell, the relaxed fractional coordinates put the farthest atom 0.42 Å from its measured place.", "Measured: volume 29.81 Å³/atom (diffraction)."], "notes_on_the_results": {"notes": ["The lowest orders that were compared lie within 1 meV per magnetic atom of each other, so in this method the crystal would order only below about 10 K, if at all, unless other pairs of spins couple more strongly.", "Through its 7 Cl, Pu shares edges with 2 Pu. That count leaves out Rb.", "The relaxed crystal is itself among the listed phases, one from the Materials Project, and the Materials Project or the COD lists a sample in its space group.", "The magnetic order is undecided, since the lowest states are too close to rank with confidence.", "Occupations of the f shells' natural orbitals, out of 1 for each spin, with U = 1 eV on Pu: Pu, majority 1.00, 0.99 × 4, 0.07, 0.04 and minority 0.05, 0.03, 0.02 × 3, 0.01 × 2. These 5f orbitals are found without spin–orbit coupling, which would mix them, so the real states are combinations of them.", "The electrons with a U may settle in several states, and this is the lowest that a search found in this cell.", "The band gap is direct, at Γ. Both edges of the gap belong to the majority spin. The valence bands are as high at a point near k = (0, 0.33, 0), to within 0.01 eV. Here k is in the reciprocal axes of the conventional cell.", "Its band edges weren't searched for again with spin–orbit coupling, so its gap with that may be too wide."]}, "run_times": {"relaxation_and_ground_state": ["The learned potential PET-OMat, first guess at the structure, which DFT may not use (32 atoms): 8 s on 4 vCPUs (AMD EPYC).", "r²SCAN+U single point, 18 runs (spin-polarised): from 30 s (32 atoms, 12 k-points, light settings) to 8.2 min (64 atoms, 3×3×3 k-mesh) on 16 vCPUs (AMD EPYC), summing to 29 min.", "r²SCAN+U single point, 2 runs (32 atoms, 8 k-points, spin-polarised, light settings): 62 to 71 s each on 4 vCPUs (AMD EPYC).", "r²SCAN+U search for the lowest filling of the orbitals, 2 runs (32 atoms, 4 k-points, spin-polarised, light settings): 69 to 87 s each on 4 vCPUs (AMD EPYC).", "r²SCAN+U relaxation (32 atoms, 12 k-points, spin-polarised, 7 steps): 4.8 min on 16 vCPUs (AMD EPYC).", "r²SCAN+U single point with band energies, 3 runs (32 atoms, spin-polarised): from 63 s (8 k-points, bands at 16 k-points) to 2.9 min (54 k-points, bands at 49 k-points) on 16 vCPUs (AMD EPYC), summing to 5.9 min.", "r²SCAN+U+SOC single point with band energies (32 atoms, 8 k-points, bands at 16 k-points): 6.9 min on 32 vCPUs (AMD EPYC).", "Together these used 15 vCPU-hours."]}}